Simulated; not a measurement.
{"material": "amorphous In₆₂Hf₃₀Sn₈ oxide", "nominal_atomic_percent": {"Hf": 11.15, "In": 23.05, "O": 62.83, "Sn": 2.97}, "how_its_cells_were_made": "The learned potential PET-MAD-S 1.6 cooled 6 melts of about 99 atoms (starting temperature 3700 to 4400 K) at 80 to 250 K/ps, with its pressure corrected to DFT's, to 45% of their starting temperature, and then to 300 K in a few ps. VASP, in r²SCAN+rVV10 without spin, then relaxed each glass's atoms and volume at 0 K. Springs kept the hot anions from pairing. So fast a quench leaves more disorder than a real glass has, and the composition may really crystallise or unmix.", "remarks": ["Some of these results are doubtful; see the notes after them."], "cell": "Number 1 of 4. One cell's values scatter about the glass's.", "atoms_in_the_cell": {"Hf": 11, "In": 22, "O": 61, "Sn": 3}, "structure": {"method": "A learned potential's quench, last relaxed in r²SCAN+rVV10 by our DFT code.", "cubic_cell_side_angstrom": 10.854, "positions_angstrom": {"Hf": [[6.95, 2.33, 1.95], [7.77, 7.7, 8.34], [6.14, 1.82, 7.85], [2.02, 5.08, 1.61], [1.03, 10.69, 0.77], [6.59, 5.16, 6.76], [4.23, 3.22, 4.48], [0.18, 0.03, 4.36], [8.26, 5.54, 4.03], [10.01, 3.47, 1.95], [5.69, 7.92, 4.29]], "In": [[0.99, 2.95, 10.07], [4.54, 5.48, 9.62], [3.17, 3.39, 7.5], [6.93, 7.67, 1.04], [3.63, 8.2, 0.49], [4.27, 2.4, 10.76], [0.15, 1.35, 7.29], [10.3, 6.97, 1.18], [2.38, 8.2, 3.46], [0.7, 3.27, 4.81], [3.37, 0.23, 5.45], [8.02, 10.01, 5.9], [8.49, 10.08, 2.59], [3.06, 6.03, 5.98], [4.43, 10.72, 2.53], [5.25, 5.2, 2.13], [1.25, 6.14, 9.19], [2.87, 10.81, 8.98], [8.41, 2.21, 4.97], [6.12, 10.41, 10.43], [4.76, 8.49, 7.65], [9.34, 4.04, 7.96]], "O": [[7.35, 9.11, 4.12], [0.98, 7.58, 7.64], [4.84, 4.7, 5.9], [5.51, 9.23, 1.31], [4.4, 7.57, 5.84], [6.97, 6.62, 5.41], [9.94, 2.18, 8.96], [3.72, 10.19, 7.21], [2.76, 3.8, 0.14], [1.96, 2.01, 8.4], [1.36, 6.99, 2.0], [8.38, 5.87, 7.89], [1.4, 1.34, 5.53], [5.77, 3.71, 0.77], [3.46, 4.53, 2.96], [7.23, 3.47, 7.9], [5.84, 3.36, 3.41], [1.87, 9.87, 4.53], [10.07, 9.09, 4.8], [1.56, 7.0, 4.98], [7.05, 1.05, 6.27], [7.35, 8.54, 10.03], [2.44, 4.02, 5.57], [4.2, 7.26, 2.97], [5.3, 6.51, 0.41], [9.61, 0.51, 5.83], [10.36, 1.96, 3.59], [7.42, 0.78, 9.14], [0.45, 4.4, 8.56], [7.62, 0.99, 3.4], [3.63, 1.47, 3.72], [10.85, 1.77, 0.71], [1.67, 9.22, 10.26], [4.77, 3.53, 8.88], [2.68, 9.66, 1.81], [4.45, 2.07, 6.36], [10.7, 10.35, 2.41], [10.09, 3.08, 6.27], [8.78, 8.26, 1.67], [10.24, 10.38, 10.31], [7.78, 0.27, 0.89], [4.84, 0.94, 9.28], [9.78, 6.09, 5.17], [3.02, 5.53, 8.03], [0.86, 4.12, 2.94], [2.5, 0.99, 0.02], [5.84, 6.61, 8.24], [10.4, 7.28, 9.96], [4.4, 9.12, 9.62], [0.95, 10.41, 7.89], [6.75, 8.97, 7.18], [7.72, 4.17, 5.44], [8.35, 3.56, 3.14], [8.47, 2.81, 0.64], [4.67, 9.73, 4.3], [2.77, 6.38, 10.67], [5.35, 1.14, 1.22], [6.73, 6.5, 2.88], [9.4, 8.65, 7.5], [9.35, 5.51, 2.24], [0.28, 4.65, 0.52]], "Sn": [[9.0, 1.15, 10.39], [10.74, 7.62, 5.93], [0.07, 8.99, 8.94]]}}, "density": {"method": "The volume that VASP's r²SCAN+rVV10 gave after the learned potential's quench.", "known_error": "It was 4% from the measured density (root mean square) in 45 oxide glasses and dense films.", "g_per_cm3": 7.56}, "thermal_conductivity": {"method": "Calculated by the harmonic theory of Allen and Feldman, in r²SCAN+rVV10 without spin, by our plane-wave PAW DFT code. That relaxed the cell's atoms again at its volume, to 0.003 eV/Å, and found its force constants by perturbation theory, at 500 eV and Γ. They were interpolated to 4×4×4 wavevectors, with the long-ranged forces of the Born charges. A mode's diffusivity sums its couplings to the others by the heat flux, and we gave that sum's delta function a Gaussian's standard deviation of 1.1 meV, which is four spacings of the lower half of the modes. The modes have Bose–Einstein statistics, and the structure is frozen at every temperature. Anharmonicity, the long free paths of sound waves, any electrons' heat and a film's interfaces are left out.", "known_error": "It usually reads low, and it failed its check on films. For about 55 bulk oxide glasses at room temperature, it gave a median 0.8 of the measured value, and 0.65 to 1.1 for eight in ten. About a quarter of those were measured as diffusivities, which we multiplied by our own heat capacities. For 19 oxide and nitride films the median was 0.8 too, but that range was 0.5 to 1.6, and it predicted the changes between one laboratory's films no better than assuming none. In–Zn and In–Ga–Zn oxides read 0.45 to 0.75, and no oxide of Hf or Zr could be checked. Other temperatures are nearly unchecked, and the cold values can be much lower still, as Si₃N₄'s was at 100 K.", "at_300_k_w_per_m_k": 0.852, "along_x_y_and_z_at_300_k_w_per_m_k": [0.847, 0.844, 0.864], "by_temperature_w_per_m_k": {"100 K": 0.464, "150 K": 0.616, "200 K": 0.724, "250 K": 0.799, "300 K": 0.852, "400 K": 0.915, "500 K": 0.95, "600 K": 0.97}}, "dielectric_response": {"method": "Perturbation theory in r²SCAN+rVV10 by our DFT code, on a shifted 2×2×2 mesh, with the ions' part from the harmonic modes at Γ. One soft mode can dominate that part in a cell.", "known_error": "These weren't themselves checked against measurements. In 356 oxide cells both constants were a median 2% above those of a method in VASP, whose static constant erred by about 25% against measured oxides. That one was 1.6 to 1.8 times too high for five of nine films with much La or Zr, and only 0.4 to 0.6 of the four highest measured constants, those of Nb₂O₅, SrTa₂O₆, LaLuO₃ and a bismuth borate.", "electronic_dielectric_constant": 4.25, "static_dielectric_constant": 16.0, "mean_born_charges_e": {"Hf": 4.8, "In": 3.32, "O": -2.26, "Sn": 4.05}}, "notes_on_the_results": {"remarks": ["1 of the 6 melts showed Bragg peaks at first, and ended amorphous only when cooled again, faster.", "1 of the 6 melts ended with crystallites or stacked layers, and is left out.", "One melt gave no relaxation. The relaxation stalled."]}, "run_times": ["r²SCAN+rVV10 relaxation, perturbation theory with a field and Allen–Feldman sums in our DFT code (97 atoms): 1,075 s on 16 vCPUs (Intel Xeon)."]}